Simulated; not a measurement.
{"formula": "TlMn3S5", "space_group": "P-1", "property": "orbital make-up of the electronic states", "method": {"name": "r²SCAN, with Löwdin's projections of the states", "program": "our DFT code", "known_error": "In our tests on 61 crystals, our DFT code and VASP agreed within 0.05 eV on a centre and 1 point on a share nine times in ten, but another choice of orbitals often changes a share by 10 to 60% of itself, and typically moves a centre by 0.1 eV, or by 0.3 for an early metal's d and 0.7 for a metal's p."}, "notes": ["Our DFT code projects the states on free atoms' orbitals, made orthogonal by Löwdin's method, and our own script averages over energy, so counts and shares are approximate.", "A shell's centre is the mean energy of the middle 80% of its filled states, over all its element's atoms, and its marks are the means around their 10% and 90% points. Its count includes its share of the bonds, so a formally empty shell has one too.", "Energies are from the Fermi level, and states are counted down to −12 eV, or −17 for Tl 6s, Tl 6p and S 3p. A shell may have gaps between its marks, so its centre is a mean and needn't be a level. Weight in a distant band can pull a mark far out, and the centre too.", "Densities of states are of both spins, and are converged to about 5%, except beside narrow peaks and in dips. Those at the Fermi level are averaged over about 0.1 eV, so beside a steep edge they take in its tail.", "The rest of the states lies in shells that aren't named, such as most elements' outer s, or in no orbital, as between the atoms. Most metals' empty p shells aren't projected on, so their neighbours' counts and shares take in part of that weight.", "These states are calculated without spin–orbit coupling, which would split Tl 6p.", "The remaining notes are on the crystal's structure and ground state.", "Without a U, r²SCAN can turn an insulating sulfide or selenide with moments into a metal, as r²SCAN did GaV₄S₈ in our tests, though most such metals had no gap in HSE06 either.", "r²SCAN can give a metal moments that are too large, or that the real one lacks, and can choose the wrong order.", "r²SCAN's large moments on Mn made several metals' volumes over 5% too large in our tests."], "caution": "The crystal's structure or ground state is in some doubt; see the notes after the results.", "structure": {"cell": {"a": 3.579, "b": 10.014, "c": 10.785, "alpha": 106.81, "beta": 97.05, "gamma": 98.84}, "sites": [["Tl", "2i", 0.0473, 0.8375, 0.3215], ["Mn", "1a", 0, 0, 0], ["Mn", "1h", 0.5, 0.5, 0.5], ["Mn", "2i", 0.2148, 0.7569, 0.7243], ["Mn", "2i", 0.2542, 0.5593, 0.8919], ["S", "2i", 0.0994, 0.504, 0.6552], ["S", "2i", 0.1251, 0.2642, 0.1018], ["S", "2i", 0.3701, 0.2413, 0.4245], ["S", "2i", 0.3705, 0.6135, 0.1229], ["S", "2i", 0.4345, 0.0003, 0.8468]], "relaxed_in": "r²SCAN", "starting_structure": "a calculated one from the Open Quantum Materials Database"}, "values": {"filled_shells": {"Tl 6s": {"electrons_per_atom": 1.9, "centre_eV": -5.13, "lower_mark_eV": -6.8, "upper_mark_eV": -2.2}, "Tl 6p": {"electrons_per_atom": 0.9, "centre_eV": null, "lower_mark_eV": null, "upper_mark_eV": -1.4}, "Mn 3d": {"electrons_per_atom": 5.3, "centre_eV": -3.46, "lower_mark_eV": -5.0, "upper_mark_eV": -1.5}, "S 3p": {"electrons_per_atom": 4.8, "centre_eV": -3.41, "lower_mark_eV": -5.7, "upper_mark_eV": -1.2}}, "states_at_the_fermi_level_per_eV_per_atom": 0.12, "mean_states_per_eV_per_atom_in_ranges_from_the_fermi_level": {"−1.5 to 0 eV": 0.36, "−0.3 to 0 eV": 0.24, "0 to 0.3 eV": 0.21, "0 to 1.5 eV": 0.32}, "shares_at_the_fermi_level_percent": {"S 3p": 54, "Mn 3d": 36, "Tl 6p": 4, "Tl 6s": 1, "the rest": 5}, "states_at_the_fermi_level_per_eV_per_atom_of_its_element": {"Tl 6s": 0.011, "Tl 6p": 0.045, "Mn 3d": 0.13, "S 3p": 0.12}}, "ground_state": {"method": "r²SCAN", "program": "our DFT code", "energy_above_hull_meV_per_atom": 0, "magnetic_order": "antiferromagnetic"}, "notes_on_the_results": {"notes": ["Part of Tl 6p lies far down, among the s bands, which pull its lower mark down to −13.4 eV, and can pull its centre too, which comes out at −5.61 eV, so neither is given as a value.", "Within 1.5 eV of the Fermi level the density of states, per eV and atom and averaged over about 0.1 eV, is highest (0.74) at the upper end of that range. Within 1.5 eV of the Fermi level it is lowest (0.056) at +1.15 eV.", "The remaining notes are on the crystal's structure and ground state.", "The crystal's relaxation began in space group C2/m with 18 atoms in the primitive cell, and didn't keep that symmetry.", "Against the structure on which the magnetic orders were first compared, the lowest one's relaxation strains the crystal by up to 3.2% and shifts atoms by up to 0.22 Å."]}, "run_times": {"this_property": ["Our DFT code, r²SCAN single point with density of states (36 atoms, 80 k-points, 490-point k-mesh for the density of states, spin-polarised): 10 min on 16 vCPUs (Intel Xeon)."]}}